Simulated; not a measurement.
{"material": "amorphous Si₆₅B₂₁Mg₁₄ oxide", "family": "silicate glasses and oxynitrides", "design": {"base": "Si", "second": "B", "second_percent": 21, "third": "Mg", "third_percent": 14, "fourth": null, "fourth_percent": 0, "nitrogen": 0}, "nominal_atomic_percent": {"B": 7.62, "Mg": 5.08, "O": 63.7, "Si": 23.59}, "method": "One cell of this glass, which learned potentials quenched from the melt and DFT then relaxed. One cell's values scatter about the glass's. Springs kept the hot anions from pairing. So fast a quench leaves more disorder than a real glass has, and the composition may really crystallise or unmix. VASP then calculated the cells in r²SCAN+rVV10 at one k-point, without spin. A cell counts as relaxed if no force is over 0.15 eV/Å. A learned potential proposes how the ions follow a strain or a field, and directions in which it slides are pinned. That can leave one cell's modulus a fifth too high. The moduli are Voigt's averages, an upper bound. Neighbours are counted within 1.32 times the cation's usual distance to its three nearest anions, and their means are over the cations. The mean bond length averages each kind of bond's median. The formation energy is from the elements' crystals and molecules, whose runs had their own cutoff and k-meshes, with no correction. The electrons' responses are plain r²SCAN's. The spectrum is of independent electrons on a finer mesh, with the empty bands raised by HSE06's shift. Tauc's line is fitted where α is 30,000 to 200,000 per cm, and no gap is given where it ends well below the cells' lowest transitions. The index is at 633 nm, from ε∞ in a finite field, with that spectrum's dispersion.", "check_against_measurements": {"summary": "Against measurements on dense films and bulk glasses of oxides and oxynitrides, this method's mean error, and its root-mean-square error in a change, were: density 1% low and 5% (45 cases); Young's modulus 18% low and 21% (29 cases); index 1% high and 3% (34 cases); dielectric constant κ 3% low and 37% (76 cases); Tauc gap 13% low and 23% (31 cases, and 1 with no value). Over amorphous materials of all sorts, they were 1% high and 2% for 50 bond lengths, and 1% high and 13% for 53 coordination numbers. No formation energy or thermal conductivity was compared.", "properties": {"density": {"bar": "met", "least_change_taken_as_resolved": "12%"}, "Young's modulus": {"bar": "missed, with an error in a change of 21% (23% among films), against a bar of 11% and 64% for predicting no change", "least_change_taken_as_resolved": "26%"}, "refractive index": {"bar": "missed, with an error in a change of 4.1% among films, against a bar of 3.5% and 19% for predicting no change", "least_change_taken_as_resolved": "7%"}, "dielectric constant κ": {"bar": "missed, with an error in a change of 37% (45% among films), against a bar of 15% and 90% for predicting no change", "least_change_taken_as_resolved": "57%"}, "Tauc gap": {"bar": "missed, with an error in a change of 23%, against a bar of 9% and 39% for predicting no change", "least_change_taken_as_resolved": "26%"}, "mean bond length": {"bar": "missed, with an error in a change of 2.7% among films, against a bar of 2% and 22% for predicting no change", "least_change_taken_as_resolved": "4%"}, "mean coordination number": {"bar": "missed, with an error in a change of 13% (15% among films), against a bar of 10% and 69% for predicting no change", "least_change_taken_as_resolved": "17%"}}}, "atoms_in_the_cell": {"B": 8, "Mg": 5, "O": 63, "Si": 23}, "density_g_per_cm3": 2.123, "youngs_modulus_gpa": 45.662, "mean_coordination": 3.833, "mean_bond_length_angstrom": 1.644, "formation_energy_ev_per_atom": -2.858, "bulk_modulus_gpa": 27.177, "shear_modulus_gpa": 18.714, "failures": [], "structure_from_the_learned_potential": {"cubic_cell_side_angstrom": 11.347, "positions_angstrom": {"B": [[0.618, 1.723, 8.523], [4.55, 9.516, 3.369], [0.24, 3.659, 5.889], [0.278, 6.008, 0.005], [5.27, 10.201, 7.4], [4.625, 7.153, 2.56], [7.367, 3.063, 9.417], [5.785, 1.881, 1.833]], "Mg": [[5.631, 7.305, 6.537], [3.955, 0.29, 8.987], [6.845, 2.305, 4.321], [10.859, 1.657, 0.845], [5.827, 4.294, 6.713]], "O": [[3.374, 1.373, 5.093], [4.322, 5.887, 2.953], [4.8, 10.902, 11.023], [9.191, 1.333, 11.022], [0.416, 9.208, 8.35], [4.115, 10.255, 4.419], [2.849, 10.103, 9.016], [4.613, 8.139, 3.518], [7.4, 3.179, 6.093], [1.326, 2.867, 5.634], [5.547, 9.092, 6.799], [4.518, 11.254, 6.874], [0.191, 5.53, 1.272], [10.966, 6.669, 3.949], [4.551, 1.282, 1.67], [8.443, 8.582, 8.982], [6.407, 5.883, 5.41], [9.731, 9.4, 11.182], [2.156, 6.206, 4.413], [9.27, 11.002, 9.065], [0.781, 10.767, 10.552], [1.713, 6.89, 8.422], [7.539, 3.338, 10.75], [0.789, 2.996, 0.629], [3.13, 4.695, 9.031], [1.423, 2.818, 8.401], [6.094, 2.842, 2.674], [2.25, 4.375, 2.445], [10.903, 7.109, 11.001], [3.615, 3.994, 4.625], [8.996, 5.23, 5.654], [0.674, 8.962, 1.119], [1.096, 5.401, 10.465], [0.364, 5.012, 5.906], [4.897, 10.052, 2.162], [10.667, 1.961, 8.953], [3.696, 3.247, 6.985], [7.331, 10.181, 10.7], [3.326, 6.808, 10.553], [5.417, 8.389, 10.255], [8.783, 3.083, 4.065], [6.544, 3.911, 8.728], [6.836, 1.349, 1.006], [0.075, 0.108, 1.653], [10.339, 3.079, 6.147], [1.032, 0.469, 8.219], [3.834, 2.106, 9.365], [11.11, 3.667, 2.97], [7.989, 6.033, 8.979], [0.681, 7.601, 6.171], [4.937, 7.384, 1.254], [10.349, 6.995, 8.067], [5.669, 10.552, 8.716], [5.821, 5.868, 10.563], [9.707, 7.837, 1.93], [5.501, 5.96, 7.886], [2.622, 10.807, 1.133], [8.39, 7.278, 4.126], [9.063, 5.322, 2.612], [5.988, 0.748, 4.836], [8.028, 7.389, 6.735], [8.02, 2.034, 8.8], [9.101, 2.855, 1.539]], "Si": [[2.326, 5.964, 9.593], [8.732, 9.777, 9.998], [6.436, 5.541, 9.114], [8.881, 3.622, 5.647], [0.832, 4.084, 1.749], [4.185, 11.133, 1.185], [9.516, 3.801, 2.798], [5.82, 9.932, 10.217], [8.763, 7.232, 8.194], [3.024, 3.158, 8.544], [1.311, 10.405, 9.045], [9.317, 1.22, 9.372], [0.702, 6.383, 5.108], [3.069, 5.13, 3.6], [0.46, 7.695, 7.785], [8.044, 2.229, 0.47], [9.583, 6.788, 3.13], [4.561, 0.249, 5.241], [2.95, 2.84, 5.56], [7.922, 6.42, 5.412], [4.841, 7.087, 11.023], [1.046, 10.542, 0.82], [10.599, 8.337, 0.679]]}}, "structure_relaxed_by_dft": {"cubic_cell_side_angstrom": 11.335, "positions_angstrom": {"B": [[0.632, 1.72, 8.507], [4.533, 9.506, 3.368], [0.241, 3.676, 5.9], [0.297, 5.969, 0.02], [5.277, 10.206, 7.384], [4.635, 7.146, 2.556], [7.366, 3.059, 9.391], [5.769, 1.895, 1.839]], "Mg": [[5.64, 7.317, 6.549], [3.941, 0.291, 8.944], [6.855, 2.286, 4.329], [10.838, 1.635, 0.826], [5.793, 4.297, 6.694]], "O": [[3.365, 1.381, 5.072], [4.324, 5.876, 2.936], [4.79, 10.906, 11.018], [9.177, 1.326, 11.003], [0.405, 9.208, 8.349], [4.09, 10.246, 4.417], [2.851, 10.075, 9.028], [4.617, 8.129, 3.521], [7.383, 3.181, 6.1], [1.333, 2.889, 5.633], [5.583, 9.114, 6.767], [4.494, 11.254, 6.873], [0.224, 5.501, 1.297], [10.948, 6.662, 3.954], [4.532, 1.293, 1.684], [8.396, 8.556, 8.976], [6.376, 5.887, 5.396], [9.725, 9.369, 11.144], [2.157, 6.199, 4.396], [9.244, 10.979, 9.039], [0.76, 10.796, 10.529], [1.69, 6.879, 8.431], [7.556, 3.343, 10.722], [0.795, 2.959, 0.653], [3.145, 4.703, 9.0], [1.421, 2.83, 8.384], [6.096, 2.845, 2.693], [2.263, 4.319, 2.487], [10.89, 7.057, 10.989], [3.644, 4.016, 4.665], [8.974, 5.231, 5.637], [0.691, 8.941, 1.063], [1.134, 5.366, 10.478], [0.365, 5.03, 5.919], [4.859, 10.047, 2.157], [10.671, 1.934, 8.945], [3.7, 3.219, 6.995], [7.323, 10.192, 10.692], [3.335, 6.81, 10.537], [5.424, 8.39, 10.241], [8.77, 3.084, 4.071], [6.514, 3.894, 8.716], [6.808, 1.372, 0.983], [0.044, 0.087, 1.657], [10.329, 3.092, 6.158], [1.075, 0.476, 8.196], [3.813, 2.098, 9.384], [11.101, 3.647, 2.997], [7.984, 5.999, 8.952], [0.709, 7.611, 6.164], [4.941, 7.387, 1.25], [10.331, 6.995, 8.04], [5.657, 10.553, 8.708], [5.826, 5.859, 10.56], [9.717, 7.827, 1.922], [5.488, 5.962, 7.882], [2.596, 10.832, 1.12], [8.37, 7.272, 4.109], [9.059, 5.312, 2.602], [5.975, 0.742, 4.842], [7.998, 7.379, 6.724], [8.026, 2.036, 8.771], [9.101, 2.846, 1.538]], "Si": [[2.333, 5.958, 9.587], [8.711, 9.757, 9.98], [6.426, 5.525, 9.104], [8.867, 3.623, 5.655], [0.846, 4.046, 1.778], [4.161, 11.138, 1.182], [9.509, 3.79, 2.801], [5.809, 9.94, 10.211], [8.744, 7.218, 8.177], [3.023, 3.159, 8.547], [1.313, 10.397, 9.036], [9.31, 1.207, 9.352], [0.707, 6.39, 5.102], [3.086, 5.119, 3.606], [0.456, 7.697, 7.775], [8.037, 2.234, 0.466], [9.573, 6.784, 3.122], [4.539, 0.248, 5.235], [2.953, 2.842, 5.562], [7.895, 6.418, 5.394], [4.849, 7.089, 11.011], [1.028, 10.536, 0.808], [10.595, 8.309, 0.654]]}}, "run_times": ["melt and quench on the learned potential PET-MAD-S 1.6 (with VASP's single points, to correct its pressure), 6 runs (99 to 102 atoms): 3,308 to 6,121 s each on 4 vCPUs (AMD EPYC, Intel Xeon).", "r²SCAN+rVV10 relaxation in VASP, 6 runs (99 to 102 atoms): 188 to 1,030 s each on 16 vCPUs (AMD EPYC, Intel Xeon).", "r²SCAN response to a field in VASP, 4 runs (102 atoms): 764 to 1,784 s each on 16 vCPUs (AMD EPYC, Intel Xeon).", "r²SCAN response to a field in VASP (again, by damped steps, as the Born charges had missed their sum rule), 4 runs (102 atoms): 1,750 to 2,620 s each on 16 vCPUs (AMD EPYC, Intel Xeon).", "r²SCAN+rVV10 force constants in VASP, 4 runs (102 atoms): 418 to 1,044 s each on 16 vCPUs (AMD EPYC, Intel Xeon).", "r²SCAN+rVV10 elastic constants in VASP, 6 runs (99 to 102 atoms): 575 to 1,376 s each on 16 vCPUs (AMD EPYC, Intel Xeon).", "HSE06 levels in VASP, 4 runs (102 atoms): 108 to 202 s each on 16 vCPUs (AMD EPYC, Intel Xeon).", "r²SCAN optical spectrum in VASP, 4 runs (102 atoms): 400 to 814 s each on 16 vCPUs (AMD EPYC, Intel Xeon)."]}